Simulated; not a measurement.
{"film": "amorphous In–Zn oxide (In:Zn = 1:1)", "defect": "an added water molecule", "series": "Water molecules in amorphous In–Zn oxide (In:Zn = 1:1), from site to site", "method": "Plane-wave PAW DFT in our DFT code, at the one k-point (¼, ¼, ¼) and at the film's own fixed lattice. r²SCAN found the structures, with the middle of a smooth cutoff at 330 eV in the searches and then at 540 eV. HSE06, DD-PBE0 and HISS are single points at those structures, at 510 eV. DD-PBE0 has 1/ε∞ = 0.248 of exact exchange, by the film's calculated ε∞, and HISS is a double range-separated hybrid. An even number of electrons was relaxed without spin, and then tested for a lower magnetic state in r²SCAN, but not in the hybrids. \"HSE06, relaxed\" is no single point, but has each structure converged again in HSE06. At each charge DFT relaxed starting structures about the site. Where a first round of those gave a form of the wanted sort, with an even number of electrons, a learned potential proposed more. The lowest form of that sort was taken, which needn't be the lowest in the cell. Where hops were searched, it then settled, step by step, into any lower minimum that it reaches with its charge kept, either over less than 0.2 eV or, if that minimum is no hop away, by a way no higher than its lowest hop. The film wasn't annealed about it. Only the neutral molecule was searched, whole or split into two hydroxyls. For those, each H in turn was also tried on every O within 6 Å of the chosen one, so they needn't be neighbours. The first starts lay within about 3.5 Å of the chosen O, and were followed wherever they relaxed to. No dispersion correction was added, which would lower a molecule's energy in the film. Its turning and rattling are treated as harmonic vibrations, which is crude in a wide void. A formation energy counts from the free molecule at rest. The edges are from a 2×2×2 mesh through Γ. Electrons that spread over more than a quarter of the atoms are the band's, and give no value. Atoms' charges and spins, lengths and harmonic wavenumbers are r²SCAN's, the last with all but the defect's own atoms held. A free energy adds the ideal gases, those atoms' modes and an O₂'s spin states, less the chosen O's three modes for each O of the film that those atoms include or replace, and no other change in the film's vibrations or edges. To see whether the glass itself had relaxed, each of r²SCAN's forms was undone and relaxed, which can miss a gain. A form one hop away wasn't, and may include one. It's the end of a hop that was recorded, and others may end lower. In, Ga and Zn count as bonded to O, F or N within 2.65, 2.35 and 2.5 Å, and to Cl within 0.35 more. Two anions are bonded within 2.1 Å, or 2.3 with Cl. A metal's count of O leaves out an added O₂. Its bond to O is broken or made if it passes that length by 0.15 Å on both sides. Coordinates are in Å from the middle of the defect's anions, or from the O that has most of a lone hole, as are a form's distances to the chosen site and to other forms. The film's change leaves out any atom that is added or taken out, with its bonds.", "film's_making": "The film is modelled by 7 cubic, periodic and stoichiometric cells of 162 atoms, with no surface and no hydrogen of their own. A learned potential cooled each from a melt, at 10 K/ps from 1,900 to 700 K, at no pressure. 5 more of this film's cells were dropped for beginning to crystallise. r²SCAN relaxed the cells to zero pressure, though a cube keeps a shear stress of about 1 GPa, and aged them: it put a vacancy (neutral, and +2) or a proton at each O, or a hydride beside each metal atom, relaxed, undid that and relaxed again, and kept any form that was over 0.04 eV lower with no O–O or metal–metal bond. A wider search can still find lower ones. A sputtered or ALD film isn't made so, and its structure may differ.", "known_errors": "At 30 sites of ten such defects in three compositions, r²SCAN's search was repeated with up to twice the starts and other random shakes. Of their 55 forms, 51 kept their energy within 0.05 eV. The other four differed by 0.3 to 0.5 eV (20 to 35% of r²SCAN's mean gap), two each way, so a search can miss a lower form. In cells four times as large, relaxed again in r²SCAN at the lower cutoff and with no new search, 55 formation energies moved by 0.13 eV, and 39 levels by 0.12 (root mean squares; both about 9% of that gap). Those of charged added O, of two holes and of two trapped electrons moved by up to 0.5. At the same structures, 16 r²SCAN levels differed in VASP by 0.04 eV, and 47 formation energies by 0.08 (root mean squares; 3 and 6% of that gap).", "lab_check": "No energy or level of this defect in an amorphous film was compared with a measurement, so those and their trends with composition are unchecked. In crystals, the enthalpies of making Zn(OH)₂, GaOOH and In(OH)₃ from their metals' oxides and water vapour were compared with measured ones, at 298 K and with r²SCAN's harmonic modes. HSE06's were 20% off (0.14 eV for each H₂O; a root mean square), within our bar of 0.2 eV, DD-PBE0's 19%, HISS's 18% and r²SCAN's 6%. HSE06's changes between metals were off by 97% of the measured changes (0.2 eV), which misses our bar of 50%, mostly as it binds GaOOH's water too weakly. The other hybrids' were about as far off, and r²SCAN's by 25%.", "cell": {"atoms": "In36 Zn36 O90", "side_Å": 12.68, "film's_density_g/cm³": 6.32}, "site": "cell 3, site 82, an O that was chosen beside its cell's widest void", "cell's_gap_eV": {"r²SCAN": 0.83, "HSE06": 1.87, "DD-PBE0": 2.53, "HISS": 2.76, "HSE06, relaxed": 1.94}, "charges": [{"charge": "0", "starting_structures": "173", "it_is": "two hydroxyls", "its_anions": [{"atom": "O", "its_metals_(and_how_many_O_each_has)": "Zn at 1.99 Å (4 O), Zn at 2.12 Å (4 O), Zn at 2.47 Å (5 O)", "Bader_charge_e": -1.32}, {"atom": "O", "its_metals_(and_how_many_O_each_has)": "Zn at 2.02 Å (5 O), In at 2.22 Å (6 O), Zn at 2.36 Å (5 O)", "Bader_charge_e": -1.26}], "hydrogen": [{"nearest_O_Å": 0.964, "next_O_Å": 2.27, "between_those_O_Å": 3.09, "nearest_O's_metals": "Zn at 2.02 Å (5 O), In at 2.22 Å (6 O), Zn at 2.36 Å (5 O)", "other_H_Å": 1.932, "Bader_charge_e": 0.55}, {"nearest_O_Å": 1.014, "next_O_Å": 1.5, "between_those_O_Å": 2.51, "nearest_O's_metals": "Zn at 1.99 Å (4 O), Zn at 2.12 Å (4 O), Zn at 2.47 Å (5 O)", "other_H_Å": 1.932, "Bader_charge_e": 0.6}], "from_the_chosen_site_Å": 2.33, "film's_change": {"furthest_move": "Zn by 0.47 Å", "bonds_broken": "1 In–O and 2 Zn–O"}, "atoms_within_3.5_Å_xyz": "H -0.30 0.35 0.67; H 1.37 -0.56 0.29; O 1.09 -0.89 -0.63; O -1.09 0.89 0.63; Zn 0.87 1.11 -1.30; Zn -0.24 -2.17 0.11; O 1.76 0.04 1.60; O -0.84 1.05 -2.16; O -0.88 -1.56 1.84; O -2.01 -1.73 -0.64; Zn -2.55 -0.50 0.85; O 1.07 2.77 -0.32; Zn 1.93 1.99 1.33; Zn -1.79 2.38 -1.06; In -1.66 -0.83 -2.57; In 0.61 -0.57 3.17", "its_own_atoms'_wavenumbers_cm⁻¹": [3744, 2701, 1219, 1165, 725, 682, 422, 399, 392, 334, 262, 207], "formation_energy_eV": {"r²SCAN": -0.83, "HSE06": -0.58, "DD-PBE0": -0.6, "HISS": -0.9, "HSE06, relaxed": -0.57}, "to_add_for_a_free_energy_eV": {"against": "0.01 bar of H₂O", "100 °C": 0.82}, "lowest_form_of_the_other_sort": {"it_is": "a whole molecule", "its_anions": [{"atom": "O", "its_metals_(and_how_many_O_each_has)": "Zn at 2.20 Å (4 O), In at 2.55 Å (6 O)", "Bader_charge_e": -1.3}], "hydrogen": [{"nearest_O_Å": 1.069, "next_O_Å": 1.38, "between_those_O_Å": 2.43, "nearest_O's_metals": "Zn at 2.20 Å (4 O), In at 2.55 Å (6 O)", "other_H_Å": 1.677, "Bader_charge_e": 0.63}, {"nearest_O_Å": 0.997, "next_O_Å": 1.65, "between_those_O_Å": 2.65, "nearest_O's_metals": "Zn at 2.20 Å (4 O), In at 2.55 Å (6 O)", "other_H_Å": 1.677, "Bader_charge_e": 0.61}], "from_the_chosen_site_Å": 2.4, "film's_change": {"furthest_move": "O by 0.60 Å", "move_over_0.5_Å": "2 O and 2 Zn", "bonds_broken": "4 Zn–O", "bonds_made": "2 Zn–O"}, "its_own_atoms'_wavenumbers_cm⁻¹": [3029, 1894, 1554, 1275, 1075, 933, 373, 315, 214], "formation_energy_eV": {"r²SCAN": -0.09, "HSE06": 0.27, "DD-PBE0": 0.25, "HISS": 0.13, "HSE06, relaxed": 0.26}, "to_add_for_a_free_energy_eV": {"against": "0.01 bar of H₂O", "100 °C": 0.82}}}], "two_hydroxyls_over_the_whole_molecule_eV": {"r²SCAN": -0.74, "HSE06": -0.84, "DD-PBE0": -0.84, "HISS": -1.03, "HSE06, relaxed": -0.83}, "note_on_the_runs": "A run of rough relaxations has up to four, with the time of all and the steps of the longest.", "run_times": ["rough r²SCAN relaxations of a search, in our DFT code, 46 runs (162 to 165 atoms): 340 to 1,099 s each on 4 vCPUs (AMD EPYC, Intel Xeon).", "relaxations with a learned potential, and not DFT (165 atoms): 7 s on one shared H100.", "r²SCAN relaxation and single point, in our DFT code, 3 runs (162 to 165 atoms): 261 to 286 s each on 8 vCPUs (AMD EPYC, AMD EPYC 9755).", "single points in HSE06, DD-PBE0, HISS, with the search for lower states, in our DFT code, 2 runs (165 atoms): 50 to 60 s each on one H100.", "HSE06 relaxation and single point, in our DFT code, 2 runs (165 atoms): 22 s each on one H100.", "r²SCAN force constants by finite differences, in our DFT code, 3 runs (162 to 165 atoms): 254 to 1,135 s each on 8 vCPUs (AMD EPYC 9755).", "the molecule H₂O in each method, with its modes, in our DFT code (3 atoms): 346 s on 8 vCPUs (Intel Xeon).", "rough r²SCAN relaxations of a search, in our DFT code (162 atoms): 57 s on 8 vCPUs (AMD EPYC).", "single points in HSE06, DD-PBE0, HISS, with the search for lower states, in our DFT code (162 atoms): 51 s on one H200.", "HSE06 relaxation and single point, in our DFT code (162 atoms): 19 s on one H200.", "single points in r²SCAN, HSE06, DD-PBE0, HISS, with the search for lower states, in our DFT code (162 atoms): 109 s on one H200.", "single points in HSE06, with the search for lower states, in our DFT code (162 atoms): 41 s on one H200."]}